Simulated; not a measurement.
{"formula": "GdMo5O8", "space_group": "P2_1/c", "property": "effective masses", "method": {"name": "r²SCAN+U without spin–orbit coupling or phonons, as the bare bands' conductivity masses, averaged over each edge's carriers at 300 K", "program": "Our DFT code and BoltzTraP2 26.3.1"}, "notes": ["A carrier's mass is the harmonic mean over directions.", "The distance to the next band is the least at one k-point, among the states within 0.1 eV of the edge.", "Spin–orbit coupling on its heavy atoms can change the masses markedly.", "The moments are held in their order, which a real crystal may have lost at 300 K. Another order, even of nearly the same energy, can halve or double a heavy mass.", "Values are capped at 50 mₑ. A heavier mass is only rough, and the interpolation's noise can make it far too light.", "These masses can depend strongly on the U, and with the same U two codes differed by a quarter in one of our tests. Real carriers in such a crystal may hop as small polarons, which are left out.", "Coordinates of k are in the reciprocal axes of the conventional cell.", "The remaining notes are on the crystal's structure and ground state.", "In r²SCAN+U, our DFT code puts Mo₂O₃, of which our lists have no measured sample, 0.2 eV per Mo below a mixture of Mo and MoO₂, with the metal at its fitted energy. VASP, whose U acts on other orbitals, puts it 0.1 eV above. So the energy of a reaction in which trivalent Mo changes its valence is unsure by a few tenths of an eV per Mo, which can bear on the energy above the hull.", "The gap in r²SCAN+U may be too narrow, but a U on Mo or W can also open a gap in a crystal that is really a metal.", "r²SCAN+U can choose the wrong magnetic order, or give one to a crystal that really has none."], "caution": "Some of these results are doubtful; see the notes after them.", "values": {"electron_mass_mₑ": 8.9, "electron_masses_by_direction_mₑ": {"along b": 6.7, "at 3° from [10−1]": 9.6, "at 10° from [101]": 12}, "electron_density_of_states_mass_mₑ": 7.6, "effective_density_of_conduction_states_at_300_K_per_cm3": 5.2e+20, "conduction_bottom_at": "near k = (0.06, 0.04, −0.23)", "distance_to_the_next_conduction_band_of_its_spin_eV": 0.0, "hole_mass_mₑ": 4.4, "hole_masses_by_direction_mₑ": {"along b": 1.8, "along a": 8.4, "normal to the ab plane": "over 50"}, "hole_density_of_states_mass_mₑ": 4.9, "effective_density_of_valence_states_at_300_K_per_cm3": 2.7e+20, "valence_top_at": "zone-boundary point k = (0, 0, 0.5)", "distance_to_the_next_valence_band_of_its_spin_eV": 0.13}, "structure": {"cell": {"a": 8.182, "b": 8.972, "c": 10.298, "beta": 109.91}, "sites": [["Gd", "4e", 0.204, 0.0171, 0.4631], ["Mo", "4e", 0.1175, 0.6386, 0.4842], ["Mo", "4e", 0.1077, 0.1256, 0.8147], ["Mo", "4e", 0.2961, 0.6368, 0.2802], ["Mo", "4e", 0.3014, 0.1199, 0.1252], ["Mo", "4e", 0.5073, 0.6397, 0.5813], ["O", "4e", 0.095, 0.5043, 0.1415], ["O", "4e", 0.1178, 0.7166, 0.8286], ["O", "4e", 0.0978, 0.2545, 0.4863], ["O", "4e", 0.0858, 0.0006, 0.1444], ["O", "4e", 0.3122, 0.7127, 0.0934], ["O", "4e", 0.2934, 0.2116, 0.3114], ["O", "4e", 0.4842, 0.0044, 0.7577], ["O", "4e", 0.5131, 0.741, 0.9067]], "relaxed_in": "r²SCAN+U (U = 2.7 eV on Mo)", "starting_structure": "a calculated one from the Open Quantum Materials Database"}, "ground_state": {"method": "r²SCAN+U", "program": "our DFT code", "energy_above_hull_meV_per_atom": 200, "magnetic_order": "antiferromagnetic"}, "notes_on_the_results": {"notes": ["Holes, whose edge lies at the zone-boundary point k = (0, 0, 0.5): 1.79 mₑ along b, 8.43 along a and 96 normal to the ab plane, with a harmonic mean of 4.36. Their density-of-states mass, with all bands and valleys, is 4.88 mₑ. At the edge's own wavevector, the next band of its spin lies 0.25 eV lower. Among the states within 0.1 eV of the edge, that vertical distance falls to about 0.13 eV.", "HSE06 puts the conduction bottom at Γ, so the electrons' masses may differ from these.", "HSE06 puts the valence top at Γ, so the holes' masses may differ from these.", "The remaining notes are on the crystal's structure and ground state.", "The crystal's relaxation moved far from the starting structure.", "The lowest calculated mixture of competing phases rests on the fitted energy of Mo, with which that metal's compounds are usually off by 0.1 eV for each of its atoms, and seldom by over 0.3. Alloys and other metal-rich compounds of Mo are left out in r²SCAN+U, and one of them might lower the mixture.", "A U works against bonds between atoms of Mo or W, and favours moments in their place. In this crystal, atoms of Mo or W have moments, and their polyhedra share edges or faces. Not all such neighbours really bond. But if these do, their moments, their couplings and the gap may be false, and a form with shorter bonds may be more stable. An oxide may also seem much more stable than it is: of 36 with such moments, the U lowered the energy above the hull in 28, and by over 100 meV per atom in 11."], "on_the_method": {"known_error": "We have no test on magnets or on bands as narrow as its electrons' and holes', whose masses depend strongly on the functional and the U, and whose real carriers often hop as small polarons."}}, "run_times": {"this_property": ["Our DFT code, r²SCAN+U single point with band energies, 8 runs (56 atoms, 60 k-points, spin-polarised): from 60 s (bands at 1 k-point) to 25 min (bands at 160 k-points) on 16 vCPUs, summing to 60 min.", "BoltzTraP2, band interpolation and Boltzmann transport (56 atoms, 22 bands, 274 irreducible k-points): 8 s on 4 vCPUs (Intel Xeon).", "Together these used 16 vCPU-hours."]}}